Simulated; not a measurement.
{"formula": "Y5AgZn2", "space_group": "I4/mcm", "property": "relaxed structure and formation energy", "method": {"name": "r²SCAN", "program": "dft", "known_error": "On alloys and other crystals with few anions or none in our tests, it missed measured formation enthalpies by 0.05 eV per atom and volumes by 1.5% on average. Its competing phases and elements may have used any of our builds. Put on one zero, their energies agreed within 0.13 meV per atom in nine of ten, but about one magnetic run in fifty ended in another state."}, "notes": ["A learned potential took the relaxation's first steps, and DFT finished it. No distortion of lower symmetry was looked for, except any that an order of spins or orbitals brings, so the crystal may be unstable against one.", "The hull is built from a list of measured and predicted phases of these elements, in the same method. Most of those were relaxed by a learned potential and then loosely by DFT, which in a few left the potential's cell as it was.", "In our tests the cohesive energies of 22 transition metals missed by 0.4 eV per atom on average, and a compound carries its elements' errors in proportion.", "The states at the Fermi level are averaged over about 0.1 eV.", "A label such as Y1 counts that element's sites, in the structure's order.", "The formation energy is relative to hcp Y (ferromagnetic in r²SCAN, unlike the real metal; the moments lower that metal by about 40 meV per Y atom), fcc Ag and hcp Zn.", "Our list of phases has no other structure of this formula, so none was compared."], "values": {"formation_energy_eV_per_atom": -0.243, "energy_above_hull_meV_per_atom": 43, "cohesive_energy_eV_per_atom": 3.54, "band_gap_eV": 0.0, "states_at_fermi_level_per_eV_per_atom": 0.95, "unenhanced_sommerfeld_coefficient_mJ_per_K2_per_mol_of_atoms": 2.24, "density_g_per_cm3": 5.45, "volume_Å3_per_atom": 26.03, "magnetic_order": "none", "dimensions_of_bonding": 3, "is_polar": false, "nearest_neighbours_Å": {"Zn–Zn": 2.51, "Y–Zn": 2.94, "Y–Ag": 3.15}, "neighbours": {"Y1": "4 Zn at 2.94 Å, 8 Y at 3.57 Å and 2 Ag at 3.82 Å", "Y2": "3 Zn (2 at 3.13 and 1 at 3.17 Å), 2 Ag at 3.15 Å and 10 Y at 3.51 to 3.97 Å", "Ag": "10 Y (8 at 3.15 and 2 at 3.82 Å)", "Zn": "1 Zn at 2.51 Å and 8 Y (2 at 2.94, 4 at 3.13 and 2 at 3.17 Å)"}, "lowest_mixture_of_other_formulas": [{"formula": "Y2Zn", "space_group": "Pnma", "share_of_atoms": 0.75, "formation_energy_eV_per_atom": -0.273, "structure_is_from": "OQMD"}, {"formula": "YAg", "space_group": "Pm-3m", "share_of_atoms": 0.25, "formation_energy_eV_per_atom": -0.323, "structure_is_from": "the Materials Project"}], "energy_above_that_mixture_meV_per_atom": 43}, "structure": {"cell": {"a": 7.381, "c": 15.289}, "sites": [["Y", "4c", 0, 0, 0], ["Y", "16l", 0.1679, 0.6679, 0.1487], ["Ag", "4a", 0, 0, 0.25], ["Zn", "8h", 0.3796, 0.8796, 0]], "relaxed_in": "r²SCAN", "before_relaxation": {"source": "a calculated one from the Alexandria database", "space_group": "I4/mcm", "cell": {"a": 7.384, "c": 15.377}, "sites": [["Y", "4c", 0, 0, 0], ["Y", "16l", 0.1677, 0.6677, 0.1495], ["Ag", "4a", 0, 0, 0.25], ["Zn", "8h", 0.3783, 0.8783, 0]]}}, "notes_on_the_results": {"notes": ["No lower state came from starting with parallel or opposed spins."]}, "run_times": {"relaxation_and_ground_state": ["The learned potential PET-MAD, first guess at the structure, which DFT may not use (16 atoms): 18 s on 4 vCPUs (Intel Xeon).", "r²SCAN single point, 3 runs (16 atoms): from 24 s (147 k-points, light settings) to 76 s (3×3×3 k-mesh, spin-polarised) on 4 vCPUs (Intel Xeon), summing to 2.1 min.", "r²SCAN single point, 14 runs: from 13 s (16 atoms, 245 k-points) to 93 s (16 atoms, 147 k-points, spin-polarised, light settings) on 16 vCPUs (Intel Xeon), summing to 8.4 min.", "r²SCAN relaxation (16 atoms, 5×5×5 k-mesh, 5 steps): 14 s on 16 vCPUs (Intel Xeon).", "r²SCAN single point with band energies (16 atoms, 147 k-points, bands at 70 k-points): 21 s on 16 vCPUs (Intel Xeon).", "Together these used 2.5 vCPU-hours."]}}